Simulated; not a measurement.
{"formula": "Pd12InGa3", "space_group": "P4/mmm", "property": "optical response and colour of a metal", "method": {"name": "r²SCAN", "program": "dft", "known_error": "In our tests on 21 metals, its reflectance near 633 nm missed the measured one by 4 percentage points in the median, but by 19 to 28 in copper, TiN and AuAl₂, and in an earlier test by 38 in VN."}, "notes": ["The spectrum is that of independent particles, without local fields or spin–orbit coupling. The free electrons' damping isn't calculated, but taken as 0.1 eV. The transitions between bands are smeared by 0.1 eV, and their lifetimes, which would smooth peaks and dips, are left out.", "A reflectance is a flat surface's at normal incidence, and the colour is that of its mirror reflection in daylight. They and ε are means over polarisations. The film is free-standing and has that mean ε, and the sunlight is AM1.5G. The sphere is far smaller than the wavelength, and a value for a range is a mean over photon energy.", "The lowest plasmon is taken as the first energy at which ε₁ rises through zero with an ε₂ under 2, or under 5 if that zero is sharp."], "values": {"unscreened_plasma_energy_of_free_electrons_eV": 4.55, "least_unscreened_plasma_energy_over_polarisations_eV": 4.15, "polarisation_of_plasmon_and_onset": "across c", "lowest_plasmon_eV": null, "interband_onset_eV": null, "reflectance_percent": {"450 nm": 59, "550 nm": 67, "633 nm": 65, "650 nm": 64}, "permittivity_at_633_nm": {"ε1": -4.8, "ε2": 36}, "interband_ε2": {"0.5 eV": 39, "0.75 eV": 26, "1 eV": 23, "1.25 eV": 25, "1.5 eV": 26, "2 eV": 35, "3 eV": 12, "5 eV": 5.6}, "plasmonic_quality_−ε1/ε2_at_633_nm": 0.14, "colour_CIELAB": {"L*": 85, "a*": -2, "b*": 5, "C*": 6}, "sunlight_absorbed_by_an_opaque_piece_percent": 37, "daylight_through_a_10_nm_film_percent": 16, "width_of_hyperbolic_range_eV": 0.0, "absorption_of_a_small_sphere_in_water_um2_per_um3": {"400 to 700 nm": 14, "700 to 1350 nm": 4.6}, "mean_interband_ε2_from_800_to_2500_nm": 27}, "structure": {"cell": {"a": 3.93, "c": 15.531}, "sites": [["Pd", "1a", 0, 0, 0], ["Pd", "1b", 0, 0, 0.5], ["Pd", "2g", 0, 0, 0.2551], ["Pd", "4i", 0, 0.5, 0.1327], ["Pd", "4i", 0, 0.5, 0.3775], ["In", "1c", 0.5, 0.5, 0], ["Ga", "1d", 0.5, 0.5, 0.5], ["Ga", "2h", 0.5, 0.5, 0.2547]], "relaxed_in": "r²SCAN", "starting_structure": "a calculated one from the Alexandria database"}, "ground_state": {"method": "r²SCAN", "program": "dft", "energy_above_hull_meV_per_atom": 56, "magnetic_order": "none"}, "notes_on_the_results": {"notes": ["The free electrons' plasma energy is 4.55 eV (4.7 across c and 4.2 along c). The plasmon is given for light polarised across c, where the crystal conducts best. That polarisation's ε₁ first rises through zero at 1.03 eV, but with an ε₂ of 25 that is too damped to count as a plasmon. That polarisation has no plasmon up to 24 eV.", "Up to 8 eV, the mean ε₂ of the transitions between bands has a local peak of 37 at 1.8 eV. For light polarised across c, the ε₂ of the transitions between bands is already over 1 at 0.3 eV, the lowest energy that is looked at, so no onset is given.", "The absorption of a small sphere of it in water has no strong, clear peak between 0.5 and 5 eV, but rises to 92 μm² per μm³ by 5 eV. The sphere's plasmon needs ε₁ near −3.5 and a small ε₂.", "From 1.04 eV to 1.27 eV, ε₁ is negative for one polarisation and positive for another, and that is the widest of several such stretches. But to count as hyperbolic it has to be larger in size than ε₂ in both, and no such range is 0.05 eV wide. Within that stretch it comes nearest at 1.10 eV, where ε is 2.5 + 27i across c and −2.6 + 27i along c."]}, "run_times": {"this_property": ["r²SCAN single point with independent-particle optics (16 atoms, 256 k-points, 128-point k-mesh for the optics, 269 bands, k·p interpolation between the k-points): 7.2 min on 4 vCPUs (Intel Xeon)."]}}